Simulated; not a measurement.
{"series": "Exchange of Cp in MCp2Cl2 with H2O, in the gas", "what_changes": "the central atom, M", "about": "These values are gathered from the members' own records, and the series may have further members that aren't given here. A pair of members is compared in the methods that have both. The methods disagree on it if two put it in opposite orders, each by more than any stated margin, and it's otherwise too close to tell if one is within that margin. Signs are counted likewise. A percentage is null where the mean size is within the margin. Agreement between methods doesn't show that they're right.", "quantities": [{"quantity": "the reaction's enthalpy at 298 K, in kJ/mol", "methods_and_checks": ["Single points, in Gaussian bases, on PBE0-D3(BJ) structures, with shared vibrational and spin–orbit terms. CCSD(T) is in a triple-zeta basis, with MP2's correction to quadruple zeta. A member may never have been made. The check that follows covers only the members that are marked as within it. On 30 measured exchange enthalpies (nearly all the mean, per ligand, of replacing all of a centre's halides, methyls or hydrides with HF or water), ωB97M-V is off by a mean of 5 kJ/mol (11%), and passes the marks that were set beforehand."], "members": [{"member": "TiCp2Cl2", "ωB97M-V": -4.4, "PBE0-D3(BJ)": -1.3, "r²SCAN-D4": -15.4, "ωB97M(2)": 18.4, "CCSD(T)": 11.3}, {"member": "ZrCp2Cl2", "ωB97M-V": 28.4, "PBE0-D3(BJ)": 31.0, "r²SCAN-D4": 18.2, "ωB97M(2)": 36.9, "CCSD(T)": 34.1}, {"member": "HfCp2Cl2", "ωB97M-V": 14.0, "PBE0-D3(BJ)": 14.7, "r²SCAN-D4": -0.2, "ωB97M(2)": 26.1, "CCSD(T)": 8.9}], "agreement": {"margin": 4.0, "all methods": {"on_each_member's_sign": {"agree": 1, "disagree": 1, "too_close_to_tell": 1}, "on_each_pair's_order": {"agree": 2, "disagree": 0, "too_close_to_tell": 1}}, "PBE0-D3(BJ) against ωB97M-V": {"on_each_member's_sign": {"agree": 2, "disagree": 0, "too_close_to_tell": 1}, "on_each_pair's_order": {"agree": 3, "disagree": 0}, "mean_difference": 2.13, "mean_absolute_difference_as_percent_of_the_mean_size": 13.7, "mean_absolute_difference_in_changes_between_members_as_percent_of_their_mean_size": 7.3}, "r²SCAN-D4 against ωB97M-V": {"on_each_member's_sign": {"agree": 2, "disagree": 0, "too_close_to_tell": 1}, "on_each_pair's_order": {"agree": 3, "disagree": 0}, "mean_difference": -11.8, "mean_absolute_difference_as_percent_of_the_mean_size": 75.6, "mean_absolute_difference_in_changes_between_members_as_percent_of_their_mean_size": 12.2}, "ωB97M(2) against ωB97M-V": {"on_each_member's_sign": {"agree": 2, "disagree": 1}, "on_each_pair's_order": {"agree": 3, "disagree": 0}, "mean_difference": 14.5, "mean_absolute_difference_as_percent_of_the_mean_size": 92.7, "mean_absolute_difference_in_changes_between_members_as_percent_of_their_mean_size": 43.6}, "CCSD(T) against ωB97M-V": {"on_each_member's_sign": {"agree": 2, "disagree": 1}, "on_each_pair's_order": {"agree": 2, "disagree": 0, "too_close_to_tell": 1}, "mean_difference": 5.43, "mean_absolute_difference_as_percent_of_the_mean_size": 56.6, "mean_absolute_difference_in_changes_between_members_as_percent_of_their_mean_size": 63.4}}}, {"quantity": "the saddle point's enthalpy over the separate reactants at 298 K, in kJ/mol", "methods_and_checks": ["Single points, in Gaussian bases, on PBE0-D3(BJ) structures, with shared vibrational and spin–orbit terms. CCSD(T) is in a triple-zeta basis, with MP2's correction to quadruple zeta. A member may never have been made. The check that follows covers only the members that are marked as within it. A check on 9 measured activation energies (of β-hydride elimination from alkyls of B, Al and Ga, and of the decay of SiH4, Si2H6 and GeH4) missed its marks, as only 5 gave a saddle in PBE0. With ωB97M-V added for such saddles, 9 of the same cases give one, and ωB97M-V is off by a mean of 10 kJ/mol (6.3%), and most on Si2H6, whose saddle lies under its products. Its changes between like molecules are 83% off, and too few are clear for a verdict. Any complex of the two reactants isn't calculated here. Where a Lewis acid meets a base such as NH3 or H2O, the barrier from their complex can be higher by 100 kJ/mol or more."], "members": [{"member": "TiCp2Cl2", "ωB97M-V": 99.7, "PBE0-D3(BJ)": 85.1, "r²SCAN-D4": 68.4, "ωB97M(2)": 115.8, "CCSD(T)": 111.0}, {"member": "ZrCp2Cl2", "ωB97M-V": 94.4, "PBE0-D3(BJ)": 85.1, "r²SCAN-D4": 69.6, "ωB97M(2)": 102.2, "CCSD(T)": 102.3}, {"member": "HfCp2Cl2", "ωB97M-V": 83.8, "PBE0-D3(BJ)": 74.1, "r²SCAN-D4": 58.8, "ωB97M(2)": 93.7, "CCSD(T)": 87.4}], "agreement": {"margin": 4.0, "all methods": {"on_each_member's_sign": {"agree": 3, "disagree": 0}, "on_each_pair's_order": {"agree": 2, "disagree": 0, "too_close_to_tell": 1}}, "PBE0-D3(BJ) against ωB97M-V": {"on_each_member's_sign": {"agree": 3, "disagree": 0}, "on_each_pair's_order": {"agree": 2, "disagree": 0, "too_close_to_tell": 1}, "mean_difference": -11.2, "mean_absolute_difference_as_percent_of_the_mean_size": 12.1, "mean_absolute_difference_in_changes_between_members_as_percent_of_their_mean_size": 33.3}, "r²SCAN-D4 against ωB97M-V": {"on_each_member's_sign": {"agree": 3, "disagree": 0}, "on_each_pair's_order": {"agree": 2, "disagree": 0, "too_close_to_tell": 1}, "mean_difference": -27.0, "mean_absolute_difference_as_percent_of_the_mean_size": 29.2, "mean_absolute_difference_in_changes_between_members_as_percent_of_their_mean_size": 40.9}, "ωB97M(2) against ωB97M-V": {"on_each_member's_sign": {"agree": 3, "disagree": 0}, "on_each_pair's_order": {"agree": 3, "disagree": 0}, "mean_difference": 11.3, "mean_absolute_difference_as_percent_of_the_mean_size": 12.2, "mean_absolute_difference_in_changes_between_members_as_percent_of_their_mean_size": 52.2}, "CCSD(T) against ωB97M-V": {"on_each_member's_sign": {"agree": 3, "disagree": 0}, "on_each_pair's_order": {"agree": 3, "disagree": 0}, "mean_difference": 7.6, "mean_absolute_difference_as_percent_of_the_mean_size": 8.2, "mean_absolute_difference_in_changes_between_members_as_percent_of_their_mean_size": 48.4}}}]}